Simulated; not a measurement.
{"material": "amorphous Al₀.₈Ta₀.₂O₁.₄₆N₀.₁₆ on GaN", "family": "amorphous insulators on GaN and silicon carbide", "design": {"channel": "GaN", "host": "Al", "guest": "Ta", "share": 0.2, "nitrogen": 0.1}, "what": "one periodic stack of amorphous Al₀.₈Ta₀.₂O₁.₄₆N₀.₁₆ and GaN(0001), with two interfaces", "formula": "Al37Ga120Ta9H18N128O75", "method": "Quenched from the melt with the learned potential PET-MAD, and partly relaxed in r²SCAN with the channel's inner planes held. The barriers use this stack's line-up, HSE06 edges for the channel, and dielectric-dependent PBE0 edges for the vibrating glass. The channel is two mirrored halves, whose backs are capped with hydrogen and face each other across a gap.", "check_against_measurements": {"summary": "Barriers for holes were compared with 18 photoemission values from three groups, mostly of simple oxides on GaN. A change of insulator within one group's values was 0.63 eV off, against 1.03 eV for predicting no change, but among the metal oxides alone it was hardly better than predicting no change. Barriers for electrons failed the same check (1.6 eV off, no better than no change), and oxynitrides, the interface's own dipole and the other properties are unchecked.", "properties": {"barrier for holes": {"bar": "missed, with an error in a change of 0.63 eV, where 0.5 was allowed and predicting no change gives 1.03", "least_change_taken_as_resolved": "0.65 eV"}}, "failed": {"barrier for electrons": "an error in a change of 1.63 eV, against a bar of 0.50 and 1.60 for predicting no change"}}, "known_limit": "Against 12 measured cases on GaN and SiC, ten of this method's conduction edges were within about 0.8 eV, as often high as low. MgO's was about 3 eV too low, and that of an oxide of Al and Ti 1.5 eV too high. So a change in the barrier for electrons between insulators was no better than predicting none.", "caveats": ["By our own rule, a cell is partly crystallised if its cations' strongest Bragg peak is over half a perfect crystal's. Glassy ones have 0.15 to 0.4 of it, and some lie between.", "The hybrid's gaps of these glasses can miss those of real films by about 2 eV either way. Silica's is 9.9 eV against a measured 8.9 (Afanas'ev and Stesmans, 2000), and MgO's barriers on GaN are 2.3 eV for holes and 0.1 for electrons, against a measured 1.2 and 2.8 (Supardan and colleagues, 2019)."], "against_photoemission": "This very pair wasn't compared. In the check's Al₂O₃ on GaN, the insulator's conduction edge over the channel's valence edge is 0.13 eV above the median of 3 series of measurements (whose values span 0.8 eV), and the barrier for holes is within 0.1 eV of the median of 2 series of measurements (whose values span 0.8 eV). Nitrogen moves the valence edge, and this design may miss by another amount.", "quench_ps": 13.8, "partly_crystallised": false, "strongest_bragg_peak_of_the_cations": 0.292, "barriers_ev": {"electrons": 1.484, "holes": 1.633}, "r2scan_gap_at_one_k_point_ev": 0.102, "largest_force_left_ev_angstrom": 0.258, "structure_from_learned_potential": {"lattice_angstrom": [[9.567, 5.524, 0.0], [-9.567, 5.524, 0.0], [0.0, 0.0, 45.217]], "sites_fractional": [["Ga", 0.0032, 0.509, 0.6209], ["Ga", 0.1732, 0.8389, 0.6199], ["Ga", 0.0073, 0.0063, 0.6172], ["Ga", 0.1665, 0.3339, 0.6168], ["Ga", 0.3309, 0.6672, 0.6213], ["Ga", 0.3338, 0.1724, 0.6188], ["Ga", 0.4982, 0.505, 0.6238], ["Ga", 0.6738, 0.8418, 0.6226], ["Ga", 0.5066, 0.0144, 0.6202], ["Ga", 0.6705, 0.3405, 0.6195], ["Ga", 0.8434, 0.6764, 0.6183], ["Ga", 0.8406, 0.1791, 0.6202], ["N", 0.1704, 0.6722, 0.6054], ["N", 0.3384, 0.0069, 0.6053], ["N", 0.17, 0.1706, 0.6035], ["N", 0.3366, 0.5049, 0.6061], ["N", 0.5037, 0.8397, 0.6099], ["N", 0.5023, 0.3416, 0.6075], ["N", 0.6687, 0.6718, 0.6088], ["N", 0.8359, 0.0075, 0.6069], ["N", 0.6742, 0.175, 0.6058], ["N", 0.8358, 0.507, 0.6053], ["N", 0.0074, 0.8402, 0.6047], ["N", 0.0028, 0.342, 0.6055], ["Ga", 0.1669, 0.667, 0.5629], ["Ga", 0.3335, 0.0004, 0.5627], ["Ga", 0.1674, 0.167, 0.5614], ["Ga", 0.3346, 0.5012, 0.5631], ["Ga", 0.5002, 0.834, 0.5642], ["Ga", 0.5003, 0.335, 0.5636], ["Ga", 0.6661, 0.6668, 0.564], ["Ga", 0.8331, 0.0009, 0.5632], ["Ga", 0.6677, 0.1677, 0.5628], ["Ga", 0.8341, 0.5007, 0.5627], ["Ga", 0.0015, 0.834, 0.5621], ["Ga", 0.9998, 0.3346, 0.5626], ["N", 0.0, 0.5, 0.5489], ["N", 0.1667, 0.8333, 0.5489], ["N", 0.0, 0.0, 0.5489], ["N", 0.1667, 0.3333, 0.5489], ["N", 0.3333, 0.6667, 0.5489], ["N", 0.3333, 0.1667, 0.5489], ["N", 0.5, 0.5, 0.5489], ["N", 0.6667, 0.8333, 0.5489], ["N", 0.5, 0.0, 0.5489], ["N", 0.6667, 0.3333, 0.5489], ["N", 0.8333, 0.6667, 0.5489], ["N", 0.8333, 0.1667, 0.5489], ["Ga", 0.0, 0.5, 0.5056], ["Ga", 0.1667, 0.8333, 0.5056], ["Ga", 0.0, 0.0, 0.5056], ["Ga", 0.1667, 0.3333, 0.5056], ["Ga", 0.3333, 0.6667, 0.5056], ["Ga", 0.3333, 0.1667, 0.5056], ["Ga", 0.5, 0.5, 0.5056], ["Ga", 0.6667, 0.8333, 0.5056], ["Ga", 0.5, 0.0, 0.5056], ["Ga", 0.6667, 0.3333, 0.5056], ["Ga", 0.8333, 0.6667, 0.5056], ["Ga", 0.8333, 0.1667, 0.5056], ["N", 0.1667, 0.6667, 0.4915], ["N", 0.3333, 1.0, 0.4915], ["N", 0.1667, 0.1667, 0.4915], ["N", 0.3333, 0.5, 0.4915], ["N", 0.5, 0.8333, 0.4915], ["N", 0.5, 0.3333, 0.4915], ["N", 0.6667, 0.6667, 0.4915], ["N", 0.8333, 1.0, 0.4915], ["N", 0.6667, 0.1667, 0.4915], ["N", 0.8333, 0.5, 0.4915], ["N", 0.0, 0.8333, 0.4915], ["N", 1.0, 0.3333, 0.4915], ["Ga", 0.1667, 0.6667, 0.4482], ["Ga", 0.3333, 1.0, 0.4482], ["Ga", 0.1667, 0.1667, 0.4482], ["Ga", 0.3333, 0.5, 0.4482], ["Ga", 0.5, 0.8333, 0.4482], ["Ga", 0.5, 0.3333, 0.4482], ["Ga", 0.6667, 0.6667, 0.4482], ["Ga", 0.8333, 1.0, 0.4482], ["Ga", 0.6667, 0.1667, 0.4482], ["Ga", 0.8333, 0.5, 0.4482], ["Ga", 0.0, 0.8333, 0.4482], ["Ga", 1.0, 0.3333, 0.4482], ["N", 0.0, 0.5, 0.434], ["N", 0.1667, 0.8333, 0.434], ["N", 0.0, 0.0, 0.434], ["N", 0.1667, 0.3333, 0.434], ["N", 0.3333, 0.6667, 0.434], ["N", 0.3333, 0.1667, 0.434], ["N", 0.5, 0.5, 0.434], ["N", 0.6667, 0.8333, 0.434], ["N", 0.5, 0.0, 0.434], ["N", 0.6667, 0.3333, 0.434], ["N", 0.8333, 0.6667, 0.434], ["N", 0.8333, 0.1667, 0.434], ["Ga", 0.0, 0.5, 0.3908], ["Ga", 0.1667, 0.8333, 0.3908], ["Ga", 0.0, 0.0, 0.3908], ["Ga", 0.1667, 0.3333, 0.3908], ["Ga", 0.3333, 0.6667, 0.3908], ["Ga", 0.3333, 0.1667, 0.3908], ["Ga", 0.5, 0.5, 0.3908], ["Ga", 0.6667, 0.8333, 0.3908], ["Ga", 0.5, 0.0, 0.3908], ["Ga", 0.6667, 0.3333, 0.3908], ["Ga", 0.8333, 0.6667, 0.3908], ["Ga", 0.8333, 0.1667, 0.3908], ["N", 0.1667, 0.6667, 0.3766], ["N", 0.3333, 1.0, 0.3766], ["N", 0.1667, 0.1667, 0.3766], ["N", 0.3333, 0.5, 0.3766], ["N", 0.5, 0.8333, 0.3766], ["N", 0.5, 0.3333, 0.3766], ["N", 0.6667, 0.6667, 0.3766], ["N", 0.8333, 1.0, 0.3766], ["N", 0.6667, 0.1667, 0.3766], ["N", 0.8333, 0.5, 0.3766], ["N", 0.0, 0.8333, 0.3766], ["N", 1.0, 0.3333, 0.3766], ["H", 0.3333, 1.0, 0.354], ["H", 0.1667, 0.1667, 0.354], ["H", 0.3333, 0.5, 0.354], ["H", 0.5, 0.8333, 0.354], ["H", 0.6667, 0.6667, 0.354], ["H", 0.6667, 0.1667, 0.354], ["H", 0.8333, 0.5, 0.354], ["H", 0.0, 0.8333, 0.354], ["H", 1.0, 0.3333, 0.354], ["Ga", 0.9959, 0.4959, 0.9998], ["Ga", 0.1686, 0.8392, 0.9981], ["Ga", 0.9893, 0.9909, 0.9956], ["Ga", 0.1651, 0.3311, 0.0036], ["Ga", 0.329, 0.6664, 0.0006], ["Ga", 0.3338, 0.1678, 0.0009], ["Ga", 0.4976, 0.4938, 0.0039], ["Ga", 0.6608, 0.823, 0.0027], ["Ga", 0.5027, 0.0022, 0.0006], ["Ga", 0.6643, 0.3277, 0.9996], ["Ga", 0.8334, 0.6618, 0.0023], ["Ga", 0.8355, 0.1655, 0.0034], ["N", 0.1604, 0.6675, 0.0126], ["N", 0.3336, 0.9988, 0.0136], ["N", 0.1589, 0.1574, 0.0123], ["N", 0.3321, 0.5011, 0.0145], ["N", 0.4972, 0.8322, 0.0137], ["N", 0.5008, 0.3284, 0.0157], ["N", 0.6671, 0.6606, 0.0161], ["N", 0.8304, 0.9944, 0.0135], ["N", 0.668, 0.1651, 0.0148], ["N", 0.8305, 0.4944, 0.014], ["N", 0.9998, 0.8332, 0.0122], ["N", 0.999, 0.3341, 0.0158], ["Ga", 0.1653, 0.667, 0.0571], ["Ga", 0.3332, 0.9995, 0.0574], ["Ga", 0.1652, 0.1641, 0.0571], ["Ga", 0.3334, 0.5008, 0.0583], ["Ga", 0.4995, 0.8336, 0.0577], ["Ga", 0.5007, 0.3323, 0.0584], ["Ga", 0.6672, 0.6659, 0.0588], ["Ga", 0.8341, 0.9992, 0.0576], ["Ga", 0.6665, 0.1668, 0.0581], ["Ga", 0.8328, 0.4987, 0.0577], ["Ga", 0.0007, 0.8343, 0.057], ["Ga", 0.9997, 0.3342, 0.0586], ["N", 0.0, 0.5, 0.0716], ["N", 0.1667, 0.8333, 0.0716], ["N", 0.0, 0.0, 0.0716], ["N", 0.1667, 0.3333, 0.0716], ["N", 0.3333, 0.6667, 0.0716], ["N", 0.3333, 0.1667, 0.0716], ["N", 0.5, 0.5, 0.0716], ["N", 0.6667, 0.8333, 0.0716], ["N", 0.5, 0.0, 0.0716], ["N", 0.6667, 0.3333, 0.0716], ["N", 0.8333, 0.6667, 0.0716], ["N", 0.8333, 0.1667, 0.0716], ["Ga", 0.0, 0.5, 0.1149], ["Ga", 0.1667, 0.8333, 0.1149], ["Ga", 0.0, 0.0, 0.1149], ["Ga", 0.1667, 0.3333, 0.1149], ["Ga", 0.3333, 0.6667, 0.1149], ["Ga", 0.3333, 0.1667, 0.1149], ["Ga", 0.5, 0.5, 0.1149], ["Ga", 0.6667, 0.8333, 0.1149], ["Ga", 0.5, 0.0, 0.1149], ["Ga", 0.6667, 0.3333, 0.1149], ["Ga", 0.8333, 0.6667, 0.1149], ["Ga", 0.8333, 0.1667, 0.1149], ["N", 0.1667, 0.6667, 0.129], ["N", 0.3333, 1.0, 0.129], ["N", 0.1667, 0.1667, 0.129], ["N", 0.3333, 0.5, 0.129], ["N", 0.5, 0.8333, 0.129], ["N", 0.5, 0.3333, 0.129], ["N", 0.6667, 0.6667, 0.129], ["N", 0.8333, 1.0, 0.129], ["N", 0.6667, 0.1667, 0.129], ["N", 0.8333, 0.5, 0.129], ["N", 0.0, 0.8333, 0.129], ["N", 1.0, 0.3333, 0.129], ["Ga", 0.1667, 0.6667, 0.1723], ["Ga", 0.3333, 1.0, 0.1723], ["Ga", 0.1667, 0.1667, 0.1723], ["Ga", 0.3333, 0.5, 0.1723], ["Ga", 0.5, 0.8333, 0.1723], ["Ga", 0.5, 0.3333, 0.1723], ["Ga", 0.6667, 0.6667, 0.1723], ["Ga", 0.8333, 1.0, 0.1723], ["Ga", 0.6667, 0.1667, 0.1723], ["Ga", 0.8333, 0.5, 0.1723], ["Ga", 0.0, 0.8333, 0.1723], ["Ga", 1.0, 0.3333, 0.1723], ["N", 0.0, 0.5, 0.1865], ["N", 0.1667, 0.8333, 0.1865], ["N", 0.0, 0.0, 0.1865], ["N", 0.1667, 0.3333, 0.1865], ["N", 0.3333, 0.6667, 0.1865], ["N", 0.3333, 0.1667, 0.1865], ["N", 0.5, 0.5, 0.1865], ["N", 0.6667, 0.8333, 0.1865], ["N", 0.5, 0.0, 0.1865], ["N", 0.6667, 0.3333, 0.1865], ["N", 0.8333, 0.6667, 0.1865], ["N", 0.8333, 0.1667, 0.1865], ["Ga", 0.0, 0.5, 0.2298], ["Ga", 0.1667, 0.8333, 0.2298], ["Ga", 0.0, 0.0, 0.2298], ["Ga", 0.1667, 0.3333, 0.2298], ["Ga", 0.3333, 0.6667, 0.2298], ["Ga", 0.3333, 0.1667, 0.2298], ["Ga", 0.5, 0.5, 0.2298], ["Ga", 0.6667, 0.8333, 0.2298], ["Ga", 0.5, 0.0, 0.2298], ["Ga", 0.6667, 0.3333, 0.2298], ["Ga", 0.8333, 0.6667, 0.2298], ["Ga", 0.8333, 0.1667, 0.2298], ["N", 0.1667, 0.6667, 0.2439], ["N", 0.3333, 1.0, 0.2439], ["N", 0.1667, 0.1667, 0.2439], ["N", 0.3333, 0.5, 0.2439], ["N", 0.5, 0.8333, 0.2439], ["N", 0.5, 0.3333, 0.2439], ["N", 0.6667, 0.6667, 0.2439], ["N", 0.8333, 1.0, 0.2439], ["N", 0.6667, 0.1667, 0.2439], ["N", 0.8333, 0.5, 0.2439], ["N", 0.0, 0.8333, 0.2439], ["N", 1.0, 0.3333, 0.2439], ["H", 0.3333, 1.0, 0.2665], ["H", 0.1667, 0.1667, 0.2665], ["H", 0.3333, 0.5, 0.2665], ["H", 0.5, 0.8333, 0.2665], ["H", 0.6667, 0.6667, 0.2665], ["H", 0.6667, 0.1667, 0.2665], ["H", 0.8333, 0.5, 0.2665], ["H", 0.0, 0.8333, 0.2665], ["H", 1.0, 0.3333, 0.2665], ["N", 0.9927, 0.5184, 0.6622], ["Ta", 0.9975, 0.7998, 0.9299], ["O", 0.3054, 0.1528, 0.6594], ["Al", 0.0485, 0.6916, 0.7444], ["O", 0.816, 0.2873, 0.9139], ["O", 0.2003, 0.8381, 0.7573], ["O", 0.7755, 0.2838, 0.772], ["O", 0.5184, 0.7379, 0.8004], ["Al", 0.3597, 0.4015, 0.8389], ["O", 0.819, 0.9711, 0.8157], ["O", 0.418, 0.1699, 0.9124], ["O", 0.4095, 0.2763, 0.8514], ["Al", 0.7074, 0.8538, 0.7895], ["O", 0.652, 0.7758, 0.9632], ["Al", 0.8585, 0.4274, 0.7464], ["Ta", 0.4408, 0.7099, 0.8408], ["O", 0.0331, 0.7035, 0.706], ["O", 0.3022, 0.9708, 0.861], ["O", 0.8466, 0.516, 0.8175], ["O", 0.2432, 0.6505, 0.8587], ["O", 0.6479, 0.4813, 0.9208], ["O", 0.1252, 0.2247, 0.796], ["O", 0.5083, 0.0794, 0.6589], ["O", 0.0152, 0.8952, 0.8959], ["O", 0.715, 0.4795, 0.867], ["Al", 0.9748, 0.8529, 0.8555], ["O", 0.6651, 0.1103, 0.7202], ["Al", 0.1612, 0.6718, 0.6788], ["O", 0.5181, 0.0452, 0.9594], ["O", 0.5136, 0.53, 0.7382], ["O", 0.9584, 0.822, 0.8118], ["Al", 0.7414, 0.0351, 0.8399], ["O", 0.6853, 0.3173, 0.9577], ["O", 0.4297, 0.7124, 0.9026], ["O", 0.2865, 0.6235, 0.6615], ["O", 0.8776, 0.6005, 0.7603], ["O", 0.8877, 0.8483, 0.706], ["Al", 0.3082, 0.9323, 0.7885], ["Al", 0.9591, 0.3608, 0.6845], ["O", 0.0318, 0.4125, 0.8097], ["Al", 0.9003, 0.5578, 0.8621], ["O", 0.0573, 0.2212, 0.9096], ["O", 0.6113, 0.163, 0.8756], ["Al", 0.1663, 0.398, 0.7921], ["O", 0.1353, 0.3362, 0.9637], ["Ta", 0.2667, 0.6943, 0.9217], ["O", 0.694, 0.3576, 0.6598], ["Al", 0.3632, 0.0328, 0.9417], ["O", 0.7932, 0.7439, 0.8597], ["Al", 0.6592, 0.6241, 0.947], ["Ta", 0.4848, 0.5602, 0.7765], ["O", 0.4629, 0.9936, 0.7655], ["Al", 0.7544, 0.7311, 0.6825], ["O", 0.7572, 0.2035, 0.8307], ["Al", 0.0056, 0.0016, 0.7256], ["O", 0.309, 0.343, 0.7014], ["O", 0.0488, 0.5288, 0.75], ["Al", 0.2004, 0.5469, 0.7335], ["Al", 0.4623, 0.339, 0.9364], ["O", 0.5286, 0.2952, 0.7101], ["O", 0.3656, 0.1853, 0.9608], ["Al", 0.231, 0.3788, 0.8998], ["O", 0.9654, 0.4656, 0.9573], ["Al", 0.2192, 0.7963, 0.8482], ["Ta", 0.4366, 0.1483, 0.8719], ["Al", 0.7651, 0.899, 0.9369], ["O", 0.9345, 0.9389, 0.9535], ["Al", 0.036, 0.1641, 0.8704], ["O", 0.4671, 0.5164, 0.6649], ["O", 0.994, 0.1318, 0.7056], ["Al", 0.0379, 0.8481, 0.6831], ["Al", 0.802, 0.2537, 0.8731], ["O", 0.1343, 0.4463, 0.7016], ["Al", 0.501, 0.4395, 0.7024], ["N", 0.5706, 0.8914, 0.8563], ["O", 0.2342, 0.0355, 0.799], ["O", 0.8314, 0.6433, 0.9589], ["O", 0.7262, 0.8642, 0.6647], ["O", 0.0505, 0.0381, 0.8478], ["Al", 0.8796, 0.039, 0.6756], ["O", 0.6973, 0.6824, 0.785], ["O", 0.1827, 0.8988, 0.9554], ["Al", 0.3286, 0.0161, 0.6742], ["O", 0.3834, 0.3969, 0.9112], ["Al", 0.8472, 0.3547, 0.809], ["O", 0.4406, 0.4127, 0.8003], ["O", 0.3063, 0.8186, 0.815], ["N", 0.9341, 0.6084, 0.9071], ["O", 0.9926, 0.9784, 0.7632], ["O", 0.3801, 0.905, 0.9137], ["Al", 0.8419, 0.6526, 0.7957], ["Al", 0.1804, 0.1798, 0.682], ["Ta", 0.6162, 0.2095, 0.694], ["O", 0.951, 0.4262, 0.8629], ["O", 0.1498, 0.0165, 0.7042], ["O", 0.1631, 0.4867, 0.914], ["O", 0.0414, 0.7311, 0.8541], ["Al", 0.6902, 0.1559, 0.9422], ["O", 0.0141, 0.0153, 0.6581], ["Al", 0.6546, 0.0869, 0.7583], ["O", 0.3055, 0.6878, 0.9604], ["Ta", 0.0045, 0.3269, 0.9381], ["O", 0.6796, 0.9894, 0.9217], ["O", 0.86, 0.1862, 0.6631], ["Ta", 0.0643, 0.0317, 0.8015], ["Al", 0.1225, 0.4645, 0.8463], ["O", 0.6993, 0.9612, 0.7636], ["O", 0.29, 0.5108, 0.8188], ["O", 0.404, 0.0201, 0.7079], ["N", 0.1828, 0.3414, 0.8604], ["Al", 0.282, 0.4623, 0.6767], ["O", 0.2877, 0.719, 0.7183], ["N", 0.8209, 0.3776, 0.7077], ["Al", 0.3538, 0.8922, 0.7337], ["O", 0.843, 0.1719, 0.9611], ["O", 0.5131, 0.4822, 0.9637], ["Al", 0.5333, 0.8979, 0.8973], ["O", 0.8777, 0.7045, 0.6599], ["Ta", 0.6534, 0.5985, 0.8805], ["Al", 0.8099, 0.4706, 0.936], ["O", 0.2777, 0.4993, 0.7621], ["N", 0.0811, 0.6895, 0.9159], ["O", 0.8611, 0.1261, 0.8693], ["N", 0.4962, 0.5786, 0.8561], ["O", 0.7238, 0.7411, 0.9148], ["O", 0.6892, 0.5591, 0.6945], ["N", 0.1878, 0.8437, 0.6619], ["Al", 0.8285, 0.5158, 0.6801], ["O", 0.1614, 0.3088, 0.6569]]}, "structure_after_r2scan": {"lattice_angstrom": [[9.567, 5.524, 0.0], [-9.567, 5.524, 0.0], [0.0, 0.0, 45.217]], "sites_fractional": [["Ga", 0.0002, 0.5065, 0.6214], ["Ga", 0.1699, 0.8358, 0.62], ["Ga", 0.0049, 0.0039, 0.6172], ["Ga", 0.165, 0.3317, 0.617], ["Ga", 0.3295, 0.6649, 0.6212], ["Ga", 0.3315, 0.1709, 0.6191], ["Ga", 0.4963, 0.5038, 0.6241], ["Ga", 0.6709, 0.84, 0.622], ["Ga", 0.5057, 0.0135, 0.6199], ["Ga", 0.6693, 0.34, 0.6204], ["Ga", 0.8393, 0.6737, 0.6181], ["Ga", 0.8389, 0.1763, 0.6205], ["N", 0.1685, 0.6698, 0.6057], ["N", 0.336, 0.0051, 0.6057], ["N", 0.168, 0.1685, 0.6036], ["N", 0.3349, 0.5027, 0.6062], ["N", 0.5013, 0.8385, 0.6096], ["N", 0.5006, 0.3398, 0.608], ["N", 0.6659, 0.67, 0.6085], ["N", 0.8346, 0.006, 0.6068], ["N", 0.6736, 0.1751, 0.6061], ["N", 0.8338, 0.5053, 0.6055], ["N", 0.0048, 0.8377, 0.6048], ["N", 0.0012, 0.34, 0.6059], ["Ga", 0.1666, 0.6667, 0.563], ["Ga", 0.3332, 0.0003, 0.5628], ["Ga", 0.1673, 0.1668, 0.5615], ["Ga", 0.3344, 0.5009, 0.5631], ["Ga", 0.4998, 0.8337, 0.564], ["Ga", 0.5003, 0.3349, 0.5638], ["Ga", 0.6656, 0.6664, 0.5638], ["Ga", 0.833, 0.001, 0.563], ["Ga", 0.668, 0.1681, 0.5629], ["Ga", 0.8338, 0.5004, 0.5628], ["Ga", 0.0012, 0.8337, 0.5621], ["Ga", 0.9997, 0.3345, 0.5628], ["N", 0.0, 0.5, 0.5489], ["N", 0.1667, 0.8333, 0.5489], ["N", 0.0, 0.0, 0.5489], ["N", 0.1667, 0.3333, 0.5489], ["N", 0.3333, 0.6667, 0.5489], ["N", 0.3333, 0.1667, 0.5489], ["N", 0.5, 0.5, 0.5489], ["N", 0.6667, 0.8333, 0.5489], ["N", 0.5, 0.0, 0.5489], ["N", 0.6667, 0.3333, 0.5489], ["N", 0.8333, 0.6667, 0.5489], ["N", 0.8333, 0.1667, 0.5489], ["Ga", 0.0, 0.5, 0.5056], ["Ga", 0.1667, 0.8333, 0.5056], ["Ga", 0.0, 0.0, 0.5056], ["Ga", 0.1667, 0.3333, 0.5056], ["Ga", 0.3333, 0.6667, 0.5056], ["Ga", 0.3333, 0.1667, 0.5056], ["Ga", 0.5, 0.5, 0.5056], ["Ga", 0.6667, 0.8333, 0.5056], ["Ga", 0.5, 0.0, 0.5056], ["Ga", 0.6667, 0.3333, 0.5056], ["Ga", 0.8333, 0.6667, 0.5056], ["Ga", 0.8333, 0.1667, 0.5056], ["N", 0.1667, 0.6667, 0.4915], ["N", 0.3333, 1.0, 0.4915], ["N", 0.1667, 0.1667, 0.4915], ["N", 0.3333, 0.5, 0.4915], ["N", 0.5, 0.8333, 0.4915], ["N", 0.5, 0.3333, 0.4915], ["N", 0.6667, 0.6667, 0.4915], ["N", 0.8333, 1.0, 0.4915], ["N", 0.6667, 0.1667, 0.4915], ["N", 0.8333, 0.5, 0.4915], ["N", 0.0, 0.8333, 0.4915], ["N", 1.0, 0.3333, 0.4915], ["Ga", 0.1667, 0.6667, 0.4482], ["Ga", 0.3333, 1.0, 0.4482], ["Ga", 0.1667, 0.1667, 0.4482], ["Ga", 0.3333, 0.5, 0.4482], ["Ga", 0.5, 0.8333, 0.4482], ["Ga", 0.5, 0.3333, 0.4482], ["Ga", 0.6667, 0.6667, 0.4482], ["Ga", 0.8333, 1.0, 0.4482], ["Ga", 0.6667, 0.1667, 0.4482], ["Ga", 0.8333, 0.5, 0.4482], ["Ga", 0.0, 0.8333, 0.4482], ["Ga", 1.0, 0.3333, 0.4482], ["N", 0.0, 0.5, 0.434], ["N", 0.1667, 0.8333, 0.434], ["N", 0.0, 0.0, 0.434], ["N", 0.1667, 0.3333, 0.434], ["N", 0.3333, 0.6667, 0.434], ["N", 0.3333, 0.1667, 0.434], ["N", 0.5, 0.5, 0.434], ["N", 0.6667, 0.8333, 0.434], ["N", 0.5, 0.0, 0.434], ["N", 0.6667, 0.3333, 0.434], ["N", 0.8333, 0.6667, 0.434], ["N", 0.8333, 0.1667, 0.434], ["Ga", 0.0, 0.5, 0.3908], ["Ga", 0.1667, 0.8333, 0.3908], ["Ga", 0.0, 0.0, 0.3908], ["Ga", 0.1667, 0.3333, 0.3908], ["Ga", 0.3333, 0.6667, 0.3908], ["Ga", 0.3333, 0.1667, 0.3908], ["Ga", 0.5, 0.5, 0.3908], ["Ga", 0.6667, 0.8333, 0.3908], ["Ga", 0.5, 0.0, 0.3908], ["Ga", 0.6667, 0.3333, 0.3908], ["Ga", 0.8333, 0.6667, 0.3908], ["Ga", 0.8333, 0.1667, 0.3908], ["N", 0.1667, 0.6667, 0.3766], ["N", 0.3333, 1.0, 0.3766], ["N", 0.1667, 0.1667, 0.3766], ["N", 0.3333, 0.5, 0.3766], ["N", 0.5, 0.8333, 0.3766], ["N", 0.5, 0.3333, 0.3766], ["N", 0.6667, 0.6667, 0.3766], ["N", 0.8333, 1.0, 0.3766], ["N", 0.6667, 0.1667, 0.3766], ["N", 0.8333, 0.5, 0.3766], ["N", 0.0, 0.8333, 0.3766], ["N", 1.0, 0.3333, 0.3766], ["H", 0.3333, 1.0, 0.354], ["H", 0.1667, 0.1667, 0.354], ["H", 0.3333, 0.5, 0.354], ["H", 0.5, 0.8333, 0.354], ["H", 0.6667, 0.6667, 0.354], ["H", 0.6667, 0.1667, 0.354], ["H", 0.8333, 0.5, 0.354], ["H", 0.0, 0.8333, 0.354], ["H", 1.0, 0.3333, 0.354], ["Ga", 0.9956, 0.494, 0.9997], ["Ga", 0.1674, 0.8375, 0.9983], ["Ga", 0.9892, 0.99, 0.995], ["Ga", 0.1648, 0.3297, 0.0036], ["Ga", 0.3289, 0.6659, 0.9994], ["Ga", 0.3338, 0.1666, 0.0009], ["Ga", 0.4962, 0.4919, 0.004], ["Ga", 0.6605, 0.8212, 0.0022], ["Ga", 0.5023, 0.0008, 0.0005], ["Ga", 0.6651, 0.3257, 0.0001], ["Ga", 0.8332, 0.6606, 0.0024], ["Ga", 0.8352, 0.1634, 0.0028], ["N", 0.1607, 0.6658, 0.0122], ["N", 0.3333, 0.9976, 0.0135], ["N", 0.1597, 0.1569, 0.0123], ["N", 0.3314, 0.5007, 0.0142], ["N", 0.4967, 0.8305, 0.0133], ["N", 0.501, 0.3272, 0.0156], ["N", 0.6661, 0.6587, 0.0159], ["N", 0.8298, 0.9922, 0.0132], ["N", 0.668, 0.1629, 0.015], ["N", 0.8309, 0.4933, 0.0142], ["N", 0.9992, 0.8322, 0.0123], ["N", 0.9985, 0.3322, 0.0155], ["Ga", 0.1654, 0.6668, 0.0569], ["Ga", 0.3332, 0.9994, 0.0574], ["Ga", 0.1652, 0.164, 0.057], ["Ga", 0.3331, 0.5009, 0.0581], ["Ga", 0.4994, 0.8333, 0.0575], ["Ga", 0.5006, 0.3321, 0.0584], ["Ga", 0.6671, 0.6658, 0.0587], ["Ga", 0.8339, 0.9989, 0.0574], ["Ga", 0.6666, 0.1664, 0.0581], ["Ga", 0.8329, 0.4987, 0.0578], ["Ga", 0.0006, 0.8344, 0.0569], ["Ga", 0.9996, 0.3339, 0.0585], ["N", 0.0, 0.5, 0.0716], ["N", 0.1667, 0.8333, 0.0716], ["N", 0.0, 0.0, 0.0716], ["N", 0.1667, 0.3333, 0.0716], ["N", 0.3333, 0.6667, 0.0716], ["N", 0.3333, 0.1667, 0.0716], ["N", 0.5, 0.5, 0.0716], ["N", 0.6667, 0.8333, 0.0716], ["N", 0.5, 0.0, 0.0716], ["N", 0.6667, 0.3333, 0.0716], ["N", 0.8333, 0.6667, 0.0716], ["N", 0.8333, 0.1667, 0.0716], ["Ga", 0.0, 0.5, 0.1149], ["Ga", 0.1667, 0.8333, 0.1149], ["Ga", 0.0, 0.0, 0.1149], ["Ga", 0.1667, 0.3333, 0.1149], ["Ga", 0.3333, 0.6667, 0.1149], ["Ga", 0.3333, 0.1667, 0.1149], ["Ga", 0.5, 0.5, 0.1149], ["Ga", 0.6667, 0.8333, 0.1149], ["Ga", 0.5, 0.0, 0.1149], ["Ga", 0.6667, 0.3333, 0.1149], ["Ga", 0.8333, 0.6667, 0.1149], ["Ga", 0.8333, 0.1667, 0.1149], ["N", 0.1667, 0.6667, 0.129], ["N", 0.3333, 1.0, 0.129], ["N", 0.1667, 0.1667, 0.129], ["N", 0.3333, 0.5, 0.129], ["N", 0.5, 0.8333, 0.129], ["N", 0.5, 0.3333, 0.129], ["N", 0.6667, 0.6667, 0.129], ["N", 0.8333, 1.0, 0.129], ["N", 0.6667, 0.1667, 0.129], ["N", 0.8333, 0.5, 0.129], ["N", 0.0, 0.8333, 0.129], ["N", 1.0, 0.3333, 0.129], ["Ga", 0.1667, 0.6667, 0.1723], ["Ga", 0.3333, 1.0, 0.1723], ["Ga", 0.1667, 0.1667, 0.1723], ["Ga", 0.3333, 0.5, 0.1723], ["Ga", 0.5, 0.8333, 0.1723], ["Ga", 0.5, 0.3333, 0.1723], ["Ga", 0.6667, 0.6667, 0.1723], ["Ga", 0.8333, 1.0, 0.1723], ["Ga", 0.6667, 0.1667, 0.1723], ["Ga", 0.8333, 0.5, 0.1723], ["Ga", 0.0, 0.8333, 0.1723], ["Ga", 1.0, 0.3333, 0.1723], ["N", 0.0, 0.5, 0.1865], ["N", 0.1667, 0.8333, 0.1865], ["N", 0.0, 0.0, 0.1865], ["N", 0.1667, 0.3333, 0.1865], ["N", 0.3333, 0.6667, 0.1865], ["N", 0.3333, 0.1667, 0.1865], ["N", 0.5, 0.5, 0.1865], ["N", 0.6667, 0.8333, 0.1865], ["N", 0.5, 0.0, 0.1865], ["N", 0.6667, 0.3333, 0.1865], ["N", 0.8333, 0.6667, 0.1865], ["N", 0.8333, 0.1667, 0.1865], ["Ga", 0.0, 0.5, 0.2298], ["Ga", 0.1667, 0.8333, 0.2298], ["Ga", 0.0, 0.0, 0.2298], ["Ga", 0.1667, 0.3333, 0.2298], ["Ga", 0.3333, 0.6667, 0.2298], ["Ga", 0.3333, 0.1667, 0.2298], ["Ga", 0.5, 0.5, 0.2298], ["Ga", 0.6667, 0.8333, 0.2298], ["Ga", 0.5, 0.0, 0.2298], ["Ga", 0.6667, 0.3333, 0.2298], ["Ga", 0.8333, 0.6667, 0.2298], ["Ga", 0.8333, 0.1667, 0.2298], ["N", 0.1667, 0.6667, 0.2439], ["N", 0.3333, 1.0, 0.2439], ["N", 0.1667, 0.1667, 0.2439], ["N", 0.3333, 0.5, 0.2439], ["N", 0.5, 0.8333, 0.2439], ["N", 0.5, 0.3333, 0.2439], ["N", 0.6667, 0.6667, 0.2439], ["N", 0.8333, 1.0, 0.2439], ["N", 0.6667, 0.1667, 0.2439], ["N", 0.8333, 0.5, 0.2439], ["N", 0.0, 0.8333, 0.2439], ["N", 1.0, 0.3333, 0.2439], ["H", 0.3333, 1.0, 0.2665], ["H", 0.1667, 0.1667, 0.2665], ["H", 0.3333, 0.5, 0.2665], ["H", 0.5, 0.8333, 0.2665], ["H", 0.6667, 0.6667, 0.2665], ["H", 0.6667, 0.1667, 0.2665], ["H", 0.8333, 0.5, 0.2665], ["H", 0.0, 0.8333, 0.2665], ["H", 1.0, 0.3333, 0.2665], ["N", 0.9901, 0.5163, 0.6628], ["Ta", 0.9931, 0.7934, 0.9302], ["O", 0.2998, 0.1469, 0.6599], ["Al", 0.0289, 0.6857, 0.7433], ["O", 0.8111, 0.2865, 0.9143], ["O", 0.1793, 0.8389, 0.7546], ["O", 0.7648, 0.2803, 0.7734], ["O", 0.5125, 0.7303, 0.8033], ["Al", 0.3594, 0.3873, 0.8372], ["O", 0.8186, 0.9716, 0.8147], ["O", 0.4039, 0.1604, 0.9111], ["O", 0.3997, 0.2568, 0.8514], ["Al", 0.693, 0.847, 0.7904], ["O", 0.6496, 0.7693, 0.9628], ["Al", 0.8473, 0.4204, 0.7471], ["Ta", 0.4403, 0.6949, 0.8451], ["O", 0.9992, 0.693, 0.7054], ["O", 0.3006, 0.9553, 0.8605], ["O", 0.8337, 0.5107, 0.8193], ["O", 0.2332, 0.6358, 0.8534], ["O", 0.6447, 0.4662, 0.9228], ["O", 0.1057, 0.218, 0.7957], ["O", 0.5067, 0.077, 0.6587], ["O", 0.007, 0.8833, 0.8957], ["O", 0.6957, 0.4337, 0.8702], ["Al", 0.9686, 0.8396, 0.8553], ["O", 0.6591, 0.11, 0.7208], ["Al", 0.1604, 0.6673, 0.678], ["O", 0.5169, 0.042, 0.9593], ["O", 0.5025, 0.5271, 0.7404], ["O", 0.9464, 0.814, 0.8128], ["Al", 0.7401, 0.0355, 0.8392], ["O", 0.6881, 0.3099, 0.959], ["O", 0.4164, 0.7182, 0.8942], ["O", 0.2851, 0.62, 0.6614], ["O", 0.8633, 0.5909, 0.7617], ["O", 0.8724, 0.8554, 0.7045], ["Al", 0.2858, 0.9336, 0.786], ["Al", 0.954, 0.3566, 0.6846], ["O", 0.0263, 0.4102, 0.8109], ["Al", 0.8841, 0.5533, 0.8621], ["O", 0.0665, 0.2195, 0.9088], ["O", 0.5977, 0.1203, 0.8804], ["Al", 0.159, 0.3953, 0.7923], ["O", 0.1394, 0.3322, 0.9632], ["Ta", 0.2623, 0.695, 0.9204], ["O", 0.692, 0.3605, 0.6609], ["Al", 0.3604, 0.0278, 0.9414], ["O", 0.7941, 0.6957, 0.8609], ["Al", 0.6575, 0.6168, 0.9475], ["Ta", 0.4718, 0.5497, 0.7795], ["O", 0.4433, 0.9931, 0.764], ["Al", 0.7408, 0.7258, 0.6822], ["O", 0.7435, 0.2023, 0.8325], ["Al", 0.9965, 0.998, 0.7259], ["O", 0.3078, 0.3403, 0.7019], ["O", 0.0372, 0.5269, 0.7495], ["Al", 0.1886, 0.5429, 0.7333], ["Al", 0.4578, 0.3346, 0.9366], ["O", 0.5275, 0.2948, 0.7119], ["O", 0.3666, 0.1826, 0.9606], ["Al", 0.2356, 0.3787, 0.8981], ["O", 0.9668, 0.4592, 0.9574], ["Al", 0.2096, 0.7835, 0.8446], ["Ta", 0.4316, 0.1314, 0.8718], ["Al", 0.7572, 0.8868, 0.9352], ["O", 0.9271, 0.9286, 0.952], ["Al", 0.0339, 0.1605, 0.8702], ["O", 0.4675, 0.5177, 0.6654], ["O", 0.994, 0.1323, 0.7053], ["Al", 0.0275, 0.8484, 0.6819], ["Al", 0.7903, 0.2484, 0.874], ["O", 0.1301, 0.4413, 0.7015], ["Al", 0.4987, 0.4394, 0.7051], ["N", 0.5778, 0.8855, 0.8544], ["O", 0.2142, 0.0354, 0.7981], ["O", 0.8299, 0.6414, 0.9594], ["O", 0.717, 0.8604, 0.6638], ["O", 0.0381, 0.0267, 0.8485], ["Al", 0.8745, 0.0298, 0.6762], ["O", 0.6881, 0.6785, 0.7866], ["O", 0.1794, 0.895, 0.9549], ["Al", 0.327, 0.0113, 0.6729], ["O", 0.3936, 0.4023, 0.9092], ["Al", 0.8382, 0.3524, 0.8101], ["O", 0.4527, 0.4002, 0.8], ["O", 0.2797, 0.8142, 0.8103], ["N", 0.9296, 0.6019, 0.908], ["O", 0.9691, 0.9663, 0.7632], ["O", 0.3779, 0.9052, 0.9142], ["Al", 0.8289, 0.6456, 0.7967], ["Al", 0.1772, 0.1765, 0.6829], ["Ta", 0.6127, 0.2108, 0.6941], ["O", 0.9395, 0.4209, 0.8638], ["O", 0.1392, 0.0095, 0.7051], ["O", 0.1676, 0.4845, 0.9126], ["O", 0.038, 0.7212, 0.8542], ["Al", 0.6897, 0.1483, 0.9422], ["O", 0.0095, 0.0064, 0.6583], ["Al", 0.6351, 0.0814, 0.7585], ["O", 0.3099, 0.6878, 0.9588], ["Ta", 0.0095, 0.3238, 0.9378], ["O", 0.6755, 0.981, 0.9211], ["O", 0.8577, 0.1809, 0.6634], ["Ta", 0.0414, 0.0254, 0.8014], ["Al", 0.1034, 0.4524, 0.8482], ["O", 0.6756, 0.9553, 0.7663], ["O", 0.308, 0.499, 0.8151], ["O", 0.3976, 0.0196, 0.7071], ["N", 0.1806, 0.3384, 0.8589], ["Al", 0.2809, 0.4588, 0.6769], ["O", 0.2654, 0.7149, 0.7168], ["N", 0.8169, 0.3738, 0.7082], ["Al", 0.3347, 0.8899, 0.7324], ["O", 0.8448, 0.1675, 0.9605], ["O", 0.507, 0.4775, 0.9636], ["Al", 0.5339, 0.9138, 0.894], ["O", 0.8661, 0.7016, 0.6597], ["Ta", 0.6399, 0.563, 0.8825], ["Al", 0.8102, 0.4539, 0.9356], ["O", 0.2641, 0.4953, 0.7618], ["N", 0.0762, 0.6769, 0.9162], ["O", 0.861, 0.1293, 0.8686], ["N", 0.4951, 0.5594, 0.8568], ["O", 0.7086, 0.7213, 0.9137], ["O", 0.6857, 0.56, 0.697], ["N", 0.1804, 0.8384, 0.6624], ["Al", 0.8327, 0.5241, 0.6823], ["O", 0.1624, 0.3051, 0.6571]]}, "definitions": "The barrier for holes is the channel's valence edge less the insulator's, and that for electrons is the insulator's conduction edge less the channel's. By our own rule, the glass's valence edge passes over one filled level for every 20 anions, which in oxides usually puts it 0.2 to 0.7 eV under the highest, and with nitrogen can put it further. Its conduction edge passes over up to as many empty levels that are spread over fewer than ten atoms.", "run_times": ["r²SCAN and HSE06 on the channel's crystal (4 atoms): 11 s on 16 vCPUs (Intel Xeon).", "melt, quench and vibrations of the glass with PET-MAD, 6 runs (118 atoms): 2,438 to 2,693 s each on 4 vCPUs (AMD EPYC).", "r²SCAN relaxation of the glass in the DFT code, 6 runs (118 atoms): 90 to 582 s each on 16 vCPUs (AMD EPYC, Intel Xeon).", "levels of the glass in the DFT code, once with HSE06 and twice with dielectric-dependent PBE0, 6 runs (118 atoms): 166 to 440 s each on 16 vCPUs (AMD EPYC, Intel Xeon).", "melt and quench of the insulator on the channel with PET-MAD, 10 runs (297 atoms): 1,401 to 1,637 s each on 16 vCPUs (AMD EPYC).", "r²SCAN relaxation of the stack in the DFT code, 10 runs (387 atoms): 356 to 1,116 s each on 16 vCPUs (AMD EPYC, Intel Xeon)."]}